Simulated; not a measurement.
{"formula": "CdSnSBr2", "space_group": "Cmcm", "property": "Bader charges", "method": {"name": "r²SCAN+rVV10, with Bader's analysis of the density", "program": "our DFT code", "known_error": "In our tests on over 100 crystals, our DFT code's and VASP's mean charges of an element differed by 0.01 e in the median, and by about 0.3 e at most, in perchlorates, where our DFT code's match a calculation with all the electrons."}, "notes": ["A Bader charge is not an oxidation state: in a salt it's usually smaller, and in an alloy it also counts how the atoms share the space.", "Our own script averages the atoms' charges, and gives any maximum of the density on a bond between two like atoms of a non-metal or metalloid to those atoms.", "The values leave out spin–orbit coupling.", "The remaining notes are on the crystal's structure and ground state.", "The gap in r²SCAN+rVV10 is typically 20 to 30% too narrow, by our tests."], "values": {"mean_charges_e": {"Cd": 1.06, "Sn": 1.11, "S": -0.96, "Br": -0.61}, "mean_basin_volumes_Å3": {"Cd": 17.0, "Sn": 25.0, "S": 27.7, "Br": 32.8}}, "structure": {"cell": {"a": 4.044, "b": 13.857, "c": 9.66}, "sites": [["Cd", "4a", 0, 0, 0], ["Sn", "4c", 0, 0.3075, 0.25], ["S", "4c", 0, 0.9326, 0.25], ["Br", "8f", 0, 0.3612, 0.5533]], "relaxed_in": "r²SCAN+rVV10", "starting_structure": "a calculated one from the Open Quantum Materials Database"}, "ground_state": {"method": "r²SCAN+rVV10", "program": "our DFT code", "energy_above_hull_meV_per_atom": 0, "magnetic_order": "none"}, "run_times": {"this_property": ["Our DFT code, r²SCAN+rVV10 single point with Bader charges (10 atoms, 144 k-points): 46 s on 4 vCPUs (Intel Xeon)."]}}